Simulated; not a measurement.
{"formula": "La2Pt4Ga3P", "space_group": "P-4m2", "property": "relaxed structure and formation energy", "method": {"name": "r²SCAN", "program": "our DFT code", "known_error": "On alloys and other crystals with few anions or none in our tests, it missed measured formation enthalpies by 0.05 eV per atom and volumes by 1.5% on average. Its competing phases and elements may have used any of our builds. Put on one zero, their energies agreed within 0.13 meV per atom in nine of ten, but about one magnetic run in fifty ended in another state."}, "notes": ["A learned potential took the relaxation's first steps, and DFT finished it. No distortion of lower symmetry was looked for, except any that an order of spins or orbitals brings, so the crystal may be unstable against one.", "The values with spin–orbit coupling rest on a further run, with no atom moved. All the others leave it out. In our tests on six compounds, our DFT code and VASP differed by 0.01 eV per atom on average in the coupling's effect on the formation energy.", "The hull is built from a list of measured and predicted phases of these elements, in the same method. Most of those were relaxed by a learned potential and then loosely by DFT, which in a few left the potential's cell as it was.", "In our tests the cohesive energies of 22 transition metals missed by 0.4 eV per atom on average, and a compound carries its elements' errors in proportion.", "The states at the Fermi level are averaged over about 0.1 eV.", "A label such as Pt1 counts that element's sites, in the structure's order.", "Our list of phases has no other structure of this formula, so none was compared."], "structure": {"cell": {"a": 4.383, "c": 9.968}, "sites": [["La", "2g", 0, 0.5, 0.2577], ["Pt", "1a", 0, 0, 0], ["Pt", "1b", 0.5, 0.5, 0], ["Pt", "2g", 0, 0.5, 0.6167], ["Ga", "1c", 0.5, 0.5, 0.5], ["Ga", "2g", 0, 0.5, 0.8703], ["P", "1d", 0, 0, 0.5]], "relaxed_in": "r²SCAN", "before_relaxation": {"source": "a calculated one from the Alexandria database", "space_group": "P-4m2", "cell": {"a": 4.401, "c": 10.058}, "sites": [["La", "2g", 0, 0.5, 0.2577], ["Pt", "1a", 0, 0, 0], ["Pt", "1b", 0.5, 0.5, 0], ["Pt", "2g", 0, 0.5, 0.6182], ["Ga", "1c", 0.5, 0.5, 0.5], ["Ga", "2g", 0, 0.5, 0.8694], ["P", "1d", 0, 0, 0.5]]}}, "values": {"formation_energy_eV_per_atom": -1.081, "energy_above_hull_meV_per_atom": 63, "cohesive_energy_eV_per_atom": 5.33, "band_gap_eV": 0.0, "states_at_fermi_level_per_eV_per_atom": 0.55, "unenhanced_sommerfeld_coefficient_mJ_per_K2_per_mol_of_atoms": 1.29, "density_g_per_cm3": 11.26, "volume_Å3_per_atom": 19.15, "magnetic_order": "none", "formation_energy_with_spin_orbit_eV_per_atom": -1.064, "band_gap_with_spin_orbit_eV": 0.0, "states_at_fermi_level_with_spin_orbit_per_eV_per_atom": 0.56, "dimensions_of_bonding": 3, "is_polar": false, "nearest_neighbours_Å": {"Pt–Ga": 2.48, "Pt–P": 2.48, "La–Ga": 3.26}, "neighbours": {"La": "6 Ga (2 at 3.26 and 4 at 3.35 Å), 2 P at 3.26 Å and 8 Pt (4 at 3.34 and 4 at 3.38 Å)", "Pt1 and Pt2": "4 Ga at 2.54 Å, 4 Pt at 3.10 Å and 4 La at 3.38 Å [distorted cuboctahedron]", "Pt3": "3 Ga (2 at 2.48 and 1 at 2.53 Å), 2 P at 2.48 Å and 4 La at 3.34 Å", "Ga1": "4 Pt at 2.48 Å and 4 La at 3.26 Å", "Ga2": "5 Pt (1 at 2.53 and 4 at 2.54 Å) and 4 La at 3.35 Å", "P": "4 Pt at 2.48 Å and 4 La at 3.26 Å [distorted PPt₄La₄ triangular dodecahedron]"}, "lowest_mixture_of_other_formulas": [{"formula": "LaPt2Ga2", "space_group": "P4/nmm", "share_of_atoms": 0.5, "formation_energy_eV_per_atom": -1.074, "structure_is_by_analogy": true}, {"formula": "LaPtP", "space_group": "P6_3/mmc", "share_of_atoms": 0.3, "formation_energy_eV_per_atom": -1.553, "structure_is_from": "the Materials Project"}, {"formula": "PtGa", "space_group": "P6_3/mmc", "share_of_atoms": 0.2, "formation_energy_eV_per_atom": -0.708, "structure_is_from": "Alexandria"}], "energy_above_that_mixture_meV_per_atom": 63}, "notes_on_the_results": {"notes": ["The formation energy is relative to double hcp La, fcc Pt, α-Ga and black P (measured enthalpies usually start from red P or else from white P, which lies higher).", "No lower state came from starting with parallel or opposed spins."]}, "run_times": {"relaxation_and_ground_state": ["The learned potential PET-MAD, first guess at the structure, which DFT may not use (10 atoms): 10 s on 4 vCPUs (Intel Xeon).", "Our DFT code, r²SCAN single point, 9 runs (10 atoms): from 9 s (196 k-points, light settings) to 25 s (486 k-points) on 4 vCPUs (AMD EPYC), summing to 2.5 min.", "Our DFT code, r²SCAN single point, 3 runs (20 atoms, spin-polarised, light settings): from 14 s (98 k-points) to 19 s (96 k-points) on 16 vCPUs (AMD EPYC), summing to 51 s.", "Our DFT code, r²SCAN relaxation (10 atoms, 196 k-points, 6 steps): 29 s on 4 vCPUs (AMD EPYC).", "Our DFT code, r²SCAN single point with band energies (10 atoms, 256 k-points, bands at 126 k-points): 15 s on 16 vCPUs (AMD EPYC).", "Our DFT code, r²SCAN single point with density of states (10 atoms, 147 k-points, 1,176-point k-mesh for the density of states): 10 s on 16 vCPUs (AMD EPYC).", "Our DFT code, r²SCAN+SOC single point with density of states (10 atoms, 147 k-points, 1,176-point k-mesh for the density of states): 46 s on 16 vCPUs (AMD EPYC).", "Together these used 45 vCPU-minutes."]}}